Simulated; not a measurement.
{"material": "Bi(0001) on TiO₂(110) (rutile structure)", "family": "metal films on oxides and halides", "design": {"metal": "Bi(0001)", "substrate": "TiO2(110)"}, "interface": "Bi(0001) on TiO₂(110) (rutile structure)", "metal_structure": "α-arsenic", "model": "A clean film on a clean face, at 0 K. It is strained to a common cell with at least six of its atoms to a layer, and never to a smaller one or a multiple of that, even where the two lattices match, so it usually meets the face at many different sites. The work of adhesion is the work to part them, or twice the metal's surface energy if that is less. The contact angle follows from it by the Young–Dupré equation.", "method": "r²SCAN+rVV10 with PAW, in the DFT code. The film was then moved to slabs of six and of seven layers, relaxed beforehand in the face's smallest cell. The work to part is the mean on those two, and the DFT structure and the distances are on seven layers. The ceramic's surface energy is the mean for slabs of six and of seven layers, which give 0.87 and 0.96 J/m², by r²SCAN+rVV10, with its own PAW datasets and a smooth cutoff centred on 540 eV. Those two had every atom free, 0.05 eV of smearing and a dipole correction. Each material's crystal, the ceramic's surface energy, the metal's and an insulator's band edges were calculated once beforehand, and aren't among this design's timed runs. The crystals and edges are from the DFT code, and a surface energy whose method isn't given above is from the DFT code.", "check_against_measurements": {"summary": "The work of adhesion was compared with published wetting, mostly read at second hand (Harding 1970, Ogino 1973, Li 1992, Gladkikh 2015, and others). Nearly all is of liquid drops, whose works were divided by 0.78, the median ratio of the liquids' measured tensions to the calculated surface energies. On 46 pairs, changes were 0.73 J/m² off, against 0.84 for predicting none, but changes of substrate alone were no better than predicting none, and Fe, Co and Ni on silica came out about 1 J/m² too low. So the least change is supported only for a change of metal. A single contact angle, fitted to all pairs, does better, at 0.60. Pairs that reacted in the laboratory were left out, though some are allowed here, such as Ti on MgO. The angle was not scored, and the height and the barrier are unchecked. Three pairs that were found later, on Y₂O₃ and BaTiO₃, were missed by 0.4 to 0.6 J/m², and leave those figures nearly as they are. Only 16 of the listed crystals were compared, so the rest are unchecked, as are films of Sb, Bi and compounds.", "properties": {"work of adhesion": {"bar": "missed, with an error in a change of 0.73 J/m² where at most 0.45 was allowed, and 73% of signs right where 80% were needed", "least_change_taken_as_resolved": "0.8 J/m²"}}, "failed": {"a work of adhesion's change between two substrates": "an error in a change of 0.68 J/m², against a bar of 0.45 and 0.60 for predicting no change"}}, "known_limit": "The work to part is the strained film's, while the metal's surface energy is the unstrained one. The contact angle, the cap on the work of adhesion and any interface energy therefore mix the two, and may be biased where the strain changes the film's area by over 5%, as it does in this cell. The size of that bias wasn't calculated.", "warnings": ["There is no Hubbard U, and no spin unless the metal is a magnet, so electrons that pass to the oxide's cations are poorly described.", "There is no spin–orbit coupling, which weakens the bonds of metallic bismuth, and lowers the conduction edge of a compound of lead or bismuth."], "caution": "Some of these results are doubtful; see the notes after them.", "work_of_adhesion_J_per_m2": 0.38, "work_to_part_J_per_m2": 0.38, "work_to_part_before_sides_relax_J_per_m2": null, "work_to_part_by_PET_MAD_J_per_m2": null, "given_back_as_sides_relax_J_per_m2": null, "contact_angle_degrees": null, "metal_surface_energy_J_per_m2": 0.31, "ceramic_surface_energy_mean_of_both_faces_J_per_m2": 0.91, "first_layer_above_highest_ceramic_atom_angstrom": 2.4, "first_layer_to_nearest_ceramic_atom": {"Bi–O": {"least_angstrom": 2.61, "mean_angstrom": 3.19, "film_atoms": 8, "film_atoms_near_the_least": 2, "near_means_within_angstrom": 0.35}, "Bi–Ti": {"least_angstrom": 3.7, "mean_angstrom": 3.97, "film_atoms": 8, "film_atoms_near_the_least": 4, "near_means_within_angstrom": 0.35}}, "in_the_top_angstrom_of_a_cell_of_the_bare_face": "1 O", "area_angstrom2": 133.9, "film_principal_strains": [-0.0026, -0.0516], "angle_as_laid_between_film_shortest_in_plane_bond_and_face_shortest_repeat_degrees": 10.4, "k_mesh": [3, 2, 1], "electron_barrier_with_HSE06_edges_eV": null, "ceramic_HSE06_gap_on_its_mesh_eV": 3.39, "barrier_range_over_the_middle_atoms_eV": null, "barrier_definition": "The bulk's HSE06 conduction edge, lined up on the electrostatic potential at the slab's middle atoms, less the slab's r²SCAN+rVV10 Fermi level. The range is the span of those atoms' line-ups. That span is between single sites of a thin, relaxed slab, and isn't the mean's error. In 173 test designs the innermost atoms alone moved the mean by at most about 0.25 eV.", "bulk_HSE06_and_r2SCAN_edges_seconds_on_16_CPUs": 7, "crystals": ["Bi is indexed in R-3m, with a = 4.521 Å, c = 12.034 Å, as DFT relaxed it. It started from the Crystallography Open Database's entry 9009658, which PET-MAD relaxed first."], "structure_relaxed_by_PET_MAD": {"cell_angstrom": [[-6.482, -5.904, 0.0], [12.964, -8.855, 0.0], [0.0, 0.0, 32.454]], "elements": ["O", "O", "O", "O", "O", "O", "O", "Ti", "Ti", "Ti", "Ti", "Ti", "Ti", "Ti", "Ti", "Ti", "Ti", "Ti", "Ti", "Ti", "Ti", "O", "O", "O", "O", "O", "O", "O", "O", "O", "O", "O", "O", "O", "O", "O", "O", "O", "O", "O", "O", "O", "O", "O", "O", "O", "O", "O", "O", "Ti", "Ti", "Ti", "Ti", "Ti", "Ti", "Ti", "Ti", "Ti", "Ti", "Ti", "Ti", "Ti", "Ti", "O", "O", "O", "O", "O", "O", "O", "O", "O", "O", "O", "O", "O", "O", "O", "O", "O", "O", "O", "O", "O", "O", "O", "O", "O", "O", "O", "O", "Ti", "Ti", "Ti", "Ti", "Ti", "Ti", "Ti", "Ti", "Ti", "Ti", "Ti", "Ti", "Ti", "Ti", "O", "O", "O", "O", "O", "O", "O", "O", "O", "O", "O", "O", "O", "O", "O", "O", "O", "O", "O", "O", "O", "Bi", "Bi", "Bi", "Bi", "Bi", "Bi", "Bi", "Bi", "Bi", "Bi", "Bi", "Bi", "Bi", "Bi", "Bi", "Bi", "Bi", "Bi", "Bi", "Bi", "Bi", "Bi", "Bi", "Bi", "Bi", "Bi", "Bi", "Bi", "Bi", "Bi", "Bi", "Bi", "Bi", "Bi", "Bi", "Bi", "Bi", "Bi", "Bi", "Bi", "Bi", "Bi", "Bi", "Bi", "Bi", "Bi", "Bi", "Bi"], "positions_angstrom": [[3.242, -11.798, 5.5], [3.242, -8.846, 5.5], [3.242, -2.942, 5.5], [3.242, -5.894, 5.5], [-3.239, -5.894, 5.5], [9.724, -11.798, 5.5], [9.724, -8.846, 5.5], [6.484, -11.805, 6.844], [6.484, -8.854, 6.844], [0.002, -8.854, 6.844], [6.484, -5.902, 6.844], [0.002, -5.902, 6.844], [0.002, -2.95, 6.844], [-6.48, -5.902, 6.844], [3.243, -10.316, 6.58], [3.243, -7.364, 6.58], [-3.239, -7.364, 6.58], [3.243, -4.412, 6.58], [-3.239, -4.412, 6.58], [9.725, -10.316, 6.58], [9.725, -7.364, 6.58], [1.203, -10.324, 6.556], [1.203, -7.372, 6.556], [1.203, -1.468, 6.556], [1.203, -4.42, 6.556], [7.685, -13.275, 6.556], [7.685, -10.324, 6.556], [7.685, -7.372, 6.556], [5.283, -10.323, 6.554], [5.283, -7.371, 6.554], [-1.199, -7.371, 6.554], [5.283, -4.42, 6.554], [-1.199, -4.42, 6.554], [-1.199, -1.468, 6.554], [5.283, -13.275, 6.554], [3.243, -11.806, 8.021], [3.243, -8.854, 8.021], [3.243, -2.95, 8.021], [3.243, -5.902, 8.021], [-3.239, -5.902, 8.021], [-3.239, -2.95, 8.021], [9.724, -8.854, 8.021], [6.482, -11.806, 8.69], [6.482, -8.854, 8.69], [0.0, -8.854, 8.69], [6.482, -5.902, 8.69], [0.0, -5.902, 8.69], [0.0, -2.95, 8.69], [6.482, -14.758, 8.69], [3.241, -11.807, 9.963], [3.241, -8.856, 9.963], [3.241, -2.952, 9.963], [3.241, -5.904, 9.963], [-3.241, -5.904, 9.963], [-3.241, -2.952, 9.963], [9.723, -8.856, 9.963], [6.482, -10.331, 9.963], [6.482, -7.38, 9.963], [0.0, -7.38, 9.963], [6.482, -4.428, 9.963], [-0.0, -4.428, 9.963], [0.0, -1.476, 9.963], [6.482, -13.283, 9.963], [4.509, -10.331, 9.963], [4.509, -7.38, 9.963], [-1.972, -7.38, 9.963], [4.509, -4.428, 9.963], [-1.972, -4.428, 9.963], [10.991, -10.331, 9.963], [4.509, -13.283, 9.963], [1.972, -10.331, 9.963], [1.972, -7.38, 9.963], [1.972, -1.476, 9.963], [1.972, -4.428, 9.963], [-4.509, -4.428, 9.963], [8.454, -10.331, 9.963], [8.454, -7.38, 9.963], [6.482, -11.806, 11.265], [6.47, -8.855, 11.26], [0.013, -8.852, 11.258], [6.476, -5.903, 11.272], [-0.002, -5.898, 11.264], [0.012, -2.948, 11.267], [6.477, -14.756, 11.266], [3.243, -11.792, 11.981], [3.244, -8.881, 11.982], [3.228, -2.964, 11.967], [3.242, -5.926, 11.971], [-3.243, -5.919, 11.976], [-3.24, -2.96, 11.976], [9.731, -8.86, 11.973], [6.504, -11.794, 13.096], [6.464, -8.842, 13.085], [0.04, -8.837, 13.084], [6.464, -5.887, 13.115], [-0.038, -5.881, 13.094], [0.05, -2.935, 13.098], [6.443, -14.739, 13.095], [3.25, -10.294, 13.32], [3.227, -7.249, 13.344], [-3.239, -7.268, 13.361], [3.26, -4.307, 13.338], [-3.242, -4.32, 13.362], [9.733, -10.248, 13.357], [9.693, -7.315, 13.363], [1.214, -10.323, 13.402], [1.209, -7.355, 13.418], [1.214, -1.448, 13.427], [1.215, -4.421, 13.418], [7.689, -13.276, 13.42], [7.697, -10.313, 13.382], [7.685, -7.378, 13.391], [5.274, -10.326, 13.44], [5.264, -7.377, 13.423], [-1.211, -7.375, 13.381], [5.276, -4.401, 13.395], [-1.207, -4.4, 13.409], [-1.207, -1.47, 13.413], [5.266, -13.264, 13.412], [3.224, -11.794, 14.517], [3.218, -8.838, 14.545], [3.252, -2.929, 14.513], [3.255, -5.878, 14.514], [-3.211, -5.874, 14.531], [9.712, -11.777, 14.518], [9.722, -8.828, 14.52], [8.208, -14.704, 16.803], [5.075, -17.677, 16.901], [9.037, -19.082, 16.877], [13.124, -20.581, 16.79], [17.264, -22.134, 16.83], [5.798, -22.023, 16.888], [10.006, -23.511, 16.804], [13.941, -25.049, 16.869], [5.792, -15.27, 18.613], [2.568, -18.195, 18.459], [6.621, -19.666, 18.623], [10.705, -20.975, 18.526], [14.754, -22.561, 18.415], [9.803, -16.618, 18.503], [13.964, -18.14, 18.389], [11.504, -25.616, 18.546], [6.426, -12.876, 21.33], [3.185, -15.828, 21.33], [7.236, -17.304, 21.33], [11.287, -18.779, 21.33], [15.338, -20.255, 21.33], [3.995, -20.255, 21.33], [8.046, -21.731, 21.33], [12.097, -23.207, 21.33], [8.046, -14.844, 22.943], [4.805, -17.796, 22.943], [8.856, -19.271, 22.943], [12.908, -20.747, 22.943], [16.959, -22.223, 22.943], [5.616, -22.223, 22.943], [9.667, -23.699, 22.943], [13.718, -25.175, 22.943], [5.616, -15.336, 25.341], [2.375, -18.287, 25.341], [6.426, -19.763, 25.341], [10.477, -21.239, 25.341], [14.528, -22.715, 25.341], [9.667, -16.812, 25.341], [13.718, -18.287, 25.341], [11.287, -25.667, 25.341], [6.426, -12.876, 26.954], [3.185, -15.828, 26.954], [7.236, -17.304, 26.954], [11.287, -18.779, 26.954], [15.338, -20.255, 26.954], [3.995, -20.255, 26.954], [8.046, -21.731, 26.954], [12.097, -23.207, 26.954]]}, "structure_relaxed_by_DFT": {"cell_angstrom": [[-6.482, -5.904, 0.0], [12.964, -8.855, 0.0], [0.0, 0.0, 45.36]], "elements": ["O", "O", "O", "O", "O", "O", "O", "Ti", "Ti", "Ti", "Ti", "Ti", "Ti", "Ti", "Ti", "Ti", "Ti", "Ti", "Ti", "Ti", "Ti", "O", "O", "O", "O", "O", "O", "O", "O", "O", "O", "O", "O", "O", "O", "O", "O", "O", "O", "O", "O", "O", "O", "O", "O", "O", "O", "O", "O", "Ti", "Ti", "Ti", "Ti", "Ti", "Ti", "Ti", "Ti", "Ti", "Ti", "Ti", "Ti", "Ti", "Ti", "O", "O", "O", "O", "O", "O", "O", "O", "O", "O", "O", "O", "O", "O", "O", "O", "O", "O", "O", "O", "O", "O", "O", "O", "O", "O", "O", "O", "Ti", "Ti", "Ti", "Ti", "Ti", "Ti", "Ti", "Ti", "Ti", "Ti", "Ti", "Ti", "Ti", "Ti", "O", "O", "O", "O", "O", "O", "O", "O", "O", "O", "O", "O", "O", "O", "O", "O", "O", "O", "O", "O", "O", "O", "O", "O", "O", "O", "O", "O", "Ti", "Ti", "Ti", "Ti", "Ti", "Ti", "Ti", "Ti", "Ti", "Ti", "Ti", "Ti", "Ti", "Ti", "O", "O", "O", "O", "O", "O", "O", "O", "O", "O", "O", "O", "O", "O", "O", "O", "O", "O", "O", "O", "O", "O", "O", "O", "O", "O", "O", "O", "Ti", "Ti", "Ti", "Ti", "Ti", "Ti", "Ti", "Ti", "Ti", "Ti", "Ti", "Ti", "Ti", "Ti", "O", "O", "O", "O", "O", "O", "O", "O", "O", "O", "O", "O", "O", "O", "O", "O", "O", "O", "O", "O", "O", "O", "O", "O", "O", "O", "O", "O", "Ti", "Ti", "Ti", "Ti", "Ti", "Ti", "Ti", "Ti", "Ti", "Ti", "Ti", "Ti", "Ti", "Ti", "O", "O", "O", "O", "O", "O", "O", "O", "O", "O", "O", "O", "O", "O", "O", "O", "O", "O", "O", "O", "O", "O", "O", "O", "O", "O", "O", "O", "Ti", "Ti", "Ti", "Ti", "Ti", "Ti", "Ti", "Ti", "Ti", "Ti", "Ti", "Ti", "Ti", "Ti", "O", "O", "O", "O", "O", "O", "O", "O", "O", "O", "O", "O", "O", "O", "O", "O", "O", "O", "O", "O", "O", "Bi", "Bi", "Bi", "Bi", "Bi", "Bi", "Bi", "Bi", "Bi", "Bi", "Bi", "Bi", "Bi", "Bi", "Bi", "Bi", "Bi", "Bi", "Bi", "Bi", "Bi", "Bi", "Bi", "Bi", "Bi", "Bi", "Bi", "Bi", "Bi", "Bi", "Bi", "Bi", "Bi", "Bi", "Bi", "Bi", "Bi", "Bi", "Bi", "Bi", "Bi", "Bi", "Bi", "Bi", "Bi", "Bi", "Bi", "Bi"], "positions_angstrom": [[3.268, -11.772, 5.47], [3.268, -8.82, 5.469], [-3.214, -8.82, 5.47], [3.268, -5.868, 5.469], [-3.214, -5.868, 5.471], [-3.214, -2.917, 5.471], [-3.214, 0.035, 5.47], [6.509, -11.772, 6.951], [6.509, -8.82, 6.95], [0.027, -8.82, 6.95], [6.509, -5.868, 6.95], [0.027, -5.868, 6.95], [0.027, -2.916, 6.951], [0.027, 0.035, 6.951], [3.268, -10.296, 6.533], [3.268, -7.344, 6.533], [-3.214, -7.344, 6.534], [3.268, -4.392, 6.533], [-3.214, -4.392, 6.535], [-3.214, -1.441, 6.535], [-3.214, 1.511, 6.534], [1.246, -10.296, 6.615], [1.246, -7.344, 6.615], [-5.236, -7.344, 6.615], [1.246, -4.392, 6.615], [-5.236, -4.393, 6.616], [-5.236, -1.441, 6.615], [-5.236, 1.511, 6.615], [5.29, -10.296, 6.615], [5.29, -7.344, 6.614], [-1.192, -7.344, 6.615], [5.29, -4.392, 6.614], [-1.192, -4.392, 6.615], [-1.192, -1.441, 6.615], [-1.192, 1.511, 6.615], [3.268, -11.772, 8.017], [3.268, -8.82, 8.017], [-3.214, -8.82, 8.018], [3.268, -5.868, 8.017], [-3.214, -5.869, 8.018], [-3.214, -2.917, 8.019], [-3.214, 0.035, 8.018], [6.51, -11.774, 21.756], [6.51, -8.819, 21.754], [0.024, -8.819, 21.752], [6.509, -5.868, 21.753], [0.023, -5.863, 21.753], [0.024, -2.911, 21.758], [0.026, 0.036, 21.759], [3.268, -11.772, 23.104], [3.267, -8.818, 23.129], [-3.214, -8.816, 23.115], [3.266, -5.864, 23.095], [-3.215, -5.864, 23.147], [-3.214, -2.913, 23.147], [-3.215, 0.038, 23.13], [6.506, -10.295, 22.912], [6.505, -7.341, 22.918], [0.028, -7.342, 22.909], [6.51, -4.394, 22.917], [0.025, -4.388, 22.918], [0.027, -1.438, 22.924], [0.028, 1.512, 22.92], [4.557, -10.299, 23.035], [4.556, -7.341, 23.033], [-1.925, -7.34, 23.048], [4.557, -4.389, 23.04], [-1.926, -4.391, 23.049], [-1.926, -1.44, 23.049], [-1.926, 1.51, 23.041], [1.977, -10.298, 23.036], [1.977, -7.341, 23.032], [-4.504, -7.341, 23.043], [1.977, -4.388, 23.036], [-4.504, -4.39, 23.048], [-4.505, -1.441, 23.05], [-4.505, 1.51, 23.044], [6.503, -11.773, 24.311], [6.498, -8.819, 24.304], [0.036, -8.816, 24.301], [6.505, -5.867, 24.312], [0.031, -5.861, 24.306], [0.03, -2.912, 24.317], [0.025, 0.038, 24.318], [3.267, -11.775, 25.01], [3.27, -8.823, 24.994], [-3.222, -8.818, 25.009], [3.265, -5.867, 25.0], [-3.224, -5.864, 25.023], [-3.208, -2.919, 25.025], [-3.21, 0.036, 25.018], [6.51, -11.769, 26.098], [6.5, -8.82, 26.09], [0.039, -8.811, 26.087], [6.502, -5.863, 26.108], [0.018, -5.86, 26.093], [0.038, -2.911, 26.107], [0.016, 0.042, 26.108], [3.265, -10.304, 26.422], [3.265, -7.309, 26.417], [-3.212, -7.336, 26.453], [3.281, -4.374, 26.408], [-3.216, -4.374, 26.458], [-3.212, -1.42, 26.46], [-3.235, 1.525, 26.428], [1.246, -10.292, 26.425], [1.244, -7.332, 26.435], [-5.232, -7.337, 26.459], [1.248, -4.386, 26.447], [-5.235, -4.39, 26.457], [-5.232, -1.436, 26.413], [-5.24, 1.507, 26.428], [5.288, -10.298, 26.447], [5.284, -7.346, 26.433], [-1.197, -7.341, 26.406], [5.29, -4.38, 26.425], [-1.193, -4.383, 26.446], [-1.194, -1.434, 26.457], [-1.197, 1.515, 26.447], [3.248, -11.767, 27.551], [3.25, -8.813, 27.515], [-3.198, -8.822, 27.547], [3.28, -5.858, 27.535], [-3.18, -5.864, 27.566], [-3.23, -2.907, 27.568], [-3.228, 0.049, 27.562], [9.749, -11.769, 18.509], [9.749, -8.817, 18.509], [3.267, -8.818, 18.506], [9.749, -5.867, 18.507], [3.267, -5.864, 18.506], [3.267, -2.914, 18.509], [3.268, 0.039, 18.509], [6.507, -11.773, 19.703], [6.509, -8.821, 19.703], [0.025, -8.821, 19.702], [6.508, -5.869, 19.703], [0.028, -5.868, 19.702], [0.025, -2.916, 19.705], [0.027, 0.034, 19.706], [9.748, -10.324, 19.811], [9.749, -7.376, 19.793], [3.268, -7.374, 19.8], [9.748, -4.417, 19.8], [3.267, -4.413, 19.784], [3.268, -1.461, 19.808], [3.267, 1.486, 19.813], [7.764, -10.296, 19.784], [7.764, -7.344, 19.783], [1.282, -7.342, 19.783], [7.764, -4.392, 19.782], [1.282, -4.39, 19.784], [1.282, -1.439, 19.785], [1.282, 1.512, 19.786], [5.252, -10.296, 19.784], [5.252, -7.343, 19.782], [-1.229, -7.342, 19.783], [5.252, -4.391, 19.782], [-1.229, -4.39, 19.784], [-1.23, -1.439, 19.785], [-1.23, 1.512, 19.785], [9.749, -11.771, 21.064], [9.748, -8.82, 21.062], [3.267, -8.82, 21.053], [9.748, -5.869, 21.062], [3.268, -5.866, 21.058], [3.269, -2.914, 21.061], [3.268, 0.036, 21.062], [12.99, -11.77, 15.259], [12.991, -8.819, 15.26], [6.508, -8.819, 15.259], [12.99, -5.867, 15.259], [6.508, -5.867, 15.258], [6.509, -2.915, 15.258], [6.508, 0.037, 15.259], [9.749, -11.771, 16.512], [9.749, -8.82, 16.496], [3.267, -8.819, 16.497], [9.748, -5.868, 16.499], [3.268, -5.868, 16.495], [3.267, -2.914, 16.494], [3.268, 0.037, 16.509], [12.99, -10.295, 16.527], [12.989, -7.344, 16.525], [6.508, -7.343, 16.525], [12.989, -4.392, 16.524], [6.507, -4.392, 16.524], [6.508, -1.439, 16.524], [6.509, 1.513, 16.524], [11.03, -10.294, 16.531], [11.03, -7.342, 16.53], [4.548, -7.342, 16.529], [11.03, -4.391, 16.529], [4.548, -4.39, 16.529], [4.548, -1.438, 16.53], [4.548, 1.514, 16.531], [8.469, -10.294, 16.53], [8.469, -7.342, 16.529], [1.987, -7.342, 16.528], [8.469, -4.39, 16.529], [1.987, -4.39, 16.529], [1.988, -1.438, 16.53], [1.987, 1.513, 16.531], [12.99, -11.77, 17.796], [12.99, -8.818, 17.796], [6.508, -8.819, 17.794], [12.99, -5.867, 17.795], [6.508, -5.867, 17.794], [6.509, -2.915, 17.793], [6.509, 0.037, 17.794], [16.231, -11.772, 12.004], [16.231, -8.82, 12.005], [9.749, -8.821, 12.004], [16.231, -5.869, 12.005], [9.75, -5.869, 12.004], [9.75, -2.917, 12.004], [9.75, 0.035, 12.003], [12.991, -11.772, 13.343], [12.99, -8.821, 13.344], [6.508, -8.821, 13.342], [12.99, -5.869, 13.343], [6.509, -5.869, 13.343], [6.509, -2.917, 13.342], [6.509, 0.035, 13.342], [16.232, -10.302, 13.214], [16.231, -7.354, 13.226], [9.749, -7.357, 13.214], [16.231, -4.408, 13.217], [9.75, -4.405, 13.216], [9.75, -1.451, 13.213], [9.75, 1.503, 13.213], [14.247, -10.296, 13.273], [14.246, -7.344, 13.273], [7.765, -7.344, 13.272], [14.246, -4.392, 13.272], [7.765, -4.392, 13.272], [7.765, -1.44, 13.272], [7.765, 1.512, 13.272], [11.734, -10.296, 13.272], [11.734, -7.344, 13.272], [5.252, -7.344, 13.272], [11.734, -4.392, 13.272], [5.252, -4.392, 13.271], [5.253, -1.44, 13.272], [5.253, 1.512, 13.273], [16.232, -11.77, 14.557], [16.232, -8.818, 14.558], [9.749, -8.817, 14.557], [16.231, -5.866, 14.558], [9.749, -5.866, 14.556], [9.75, -2.914, 14.556], [9.75, 0.038, 14.556], [19.472, -11.772, 8.744], [19.472, -8.82, 8.744], [12.991, -8.82, 8.744], [19.472, -5.868, 8.744], [12.991, -5.868, 8.744], [12.991, -2.917, 8.744], [12.991, 0.035, 8.744], [16.23, -11.772, 9.852], [16.23, -8.82, 9.854], [9.748, -8.821, 9.853], [16.23, -5.869, 9.854], [9.748, -5.869, 9.852], [9.748, -2.917, 9.852], [9.748, 0.035, 9.852], [19.471, -10.296, 10.129], [19.471, -7.344, 10.129], [12.989, -7.344, 10.13], [19.471, -4.392, 10.13], [12.989, -4.392, 10.129], [12.989, -1.441, 10.129], [12.989, 1.511, 10.129], [17.52, -10.296, 10.002], [17.52, -7.344, 10.003], [11.039, -7.344, 10.002], [17.52, -4.393, 10.003], [11.038, -4.393, 10.002], [11.038, -1.441, 10.002], [11.039, 1.511, 10.002], [14.943, -10.296, 10.002], [14.943, -7.344, 10.002], [8.461, -7.344, 10.002], [14.943, -4.392, 10.002], [8.461, -4.393, 10.001], [8.461, -1.441, 10.001], [8.461, 1.511, 10.002], [19.473, -11.772, 11.297], [19.473, -8.82, 11.298], [12.991, -8.82, 11.298], [19.473, -5.868, 11.298], [12.99, -5.868, 11.298], [12.99, -2.916, 11.297], [12.991, 0.035, 11.297], [8.111, -14.759, 29.923], [5.032, -17.697, 29.946], [8.984, -19.182, 30.026], [13.038, -20.625, 29.894], [17.217, -22.121, 30.003], [5.762, -22.092, 29.94], [9.898, -23.608, 30.119], [13.834, -25.077, 29.929], [5.733, -15.307, 31.726], [2.518, -18.216, 31.521], [6.525, -19.713, 31.698], [10.655, -21.102, 31.699], [14.665, -22.611, 31.528], [9.771, -16.686, 31.595], [13.801, -18.214, 31.608], [11.49, -25.639, 31.761], [6.47, -12.849, 34.236], [3.229, -15.801, 34.236], [7.28, -17.277, 34.236], [11.331, -18.753, 34.236], [15.382, -20.229, 34.236], [4.039, -20.229, 34.236], [8.09, -21.705, 34.236], [12.141, -23.18, 34.236], [8.09, -14.817, 35.848], [4.849, -17.769, 35.848], [8.9, -19.245, 35.848], [12.952, -20.721, 35.848], [17.003, -22.197, 35.848], [5.66, -22.197, 35.848], [9.711, -23.672, 35.848], [13.762, -25.148, 35.848], [5.66, -15.309, 38.247], [2.419, -18.261, 38.247], [6.47, -19.737, 38.247], [10.521, -21.213, 38.247], [14.572, -22.689, 38.247], [9.711, -16.785, 38.247], [13.762, -18.261, 38.247], [11.331, -25.64, 38.247], [6.47, -12.849, 39.86], [3.229, -15.801, 39.86], [7.28, -17.277, 39.86], [11.331, -18.753, 39.86], [15.382, -20.229, 39.86], [4.039, -20.229, 39.86], [8.09, -21.705, 39.86], [12.141, -23.18, 39.86]]}, "notes_on_the_results": {"warnings": ["The energies of rutile's (110) slabs swing between odd and even numbers of layers. The work to part is 0.36 J/m² on six layers and 0.39 on seven, and thicker slabs weren't tried under this film."], "why_null": "work_to_part_before_sides_relax_J_per_m2, work_to_part_by_PET_MAD_J_per_m2 and given_back_as_sides_relax_J_per_m2 weren't calculated for the slabs that give the work to part. Values of electron_barrier_with_HSE06_edges_eV, barrier_range_over_the_middle_atoms_eV and contact_angle_degrees that aren't known to be sound are left out."}, "run_times": ["search of a film's placings with PET-MAD (174 atoms): 152 s on 16 vCPUs (AMD EPYC).", "r²SCAN+rVV10 relaxation of a slab, 5 runs (48 to 174 atoms): 69 to 466 s each on 16 vCPUs (AMD EPYC, Intel Xeon).", "r²SCAN+rVV10 relaxation of a joined cell, 2 runs (300 to 342 atoms): 854 to 906 s each on 60 vCPUs (AMD EPYC).", "r²SCAN+rVV10 relaxation of a bare slab, 2 runs (252 atoms): 247 to 293 s each on 32 vCPUs (AMD EPYC, Intel Xeon).", "r²SCAN+rVV10 relaxation of a bare film in the DFT code, 4 runs (48 atoms): 103 to 242 s each on 16 vCPUs (AMD EPYC, Intel Xeon).", "r²SCAN+rVV10 relaxation of a bare slab, 2 runs (294 atoms): 344 to 471 s each on 60 vCPUs (AMD EPYC, Intel Xeon)."]}